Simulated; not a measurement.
{"formula": "Y3Fe5O12", "space_group": "Ia-3d", "property": "a calculation that gave no result", "of": "relaxed structure and ground state", "method": {"name": "rev-vdW-DF2", "program": "VASP 6.6.1", "in_general": "The crystal is relaxed with density functional theory in VASP, a plane-wave PAW code, using rev-vdW-DF2, a nonlocal van der Waals functional, with spin. DFT starts from a learned potential's guess (PET-MAD or PET-OMat) where that lies near the starting structure, and from the starting structure too where the guess goes far. A few collinear magnetic orders are tried wherever a moment survives, and the relaxation keeps the starting symmetry unless such an order lowers it. All this is at 0 K, for perfectly ordered crystals, without zero-point energy, spin–orbit coupling or a Hubbard U. VASP gives the energies, forces and stresses, and our own optimiser moves the atoms and the cell, with the stress corrected for the finite cutoff."}, "notes": ["Its times may leave out other runs that it had begun."], "structure": {"relaxed_in": null, "starting_structure": "a measured one from the Crystallography Open Database", "before_relaxation": {"space_group": "Ia-3d", "cell": {"a": 12.375}, "sites": [["Y", "24c", 0.125, 0, 0.25], ["Fe", "16a", 0, 0, 0], ["Fe", "24d", 0.375, 0, 0.25], ["O", "96h", 0.0269, 0.057, 0.6501]]}}, "notes_on_the_results": {"notes": ["It was stopped before it finished."]}, "run_times": {"this_calculation": ["The learned potential PET-OMat, first guess at the structure, which DFT may not use (80 atoms): 10 s on 4 vCPUs (Intel Xeon).", "VASP, rev-vdW-DF2 single point (80 atoms, 2×2×2 k-mesh, spin-polarised, light settings): 21 min on 32 vCPUs (AMD EPYC).", "The learned potential PET-OMat, finite-difference Hessian to precondition DFT's relaxation (80 atoms): 12 s on 4 vCPUs (AMD EPYC).", "VASP, rev-vdW-DF2 relaxation, unfinished (80 atoms, 3×3×3 k-mesh, spin-polarised): 10 h on 32 vCPUs (AMD EPYC).", "Together these used 331 vCPU-hours."]}}